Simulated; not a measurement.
{"formula": "Y2NiRuAl", "space_group": "Imm2", "property": "optical response and colour of a metal", "method": {"name": "r²SCAN", "program": "dft", "known_error": "In our tests on 21 metals, its reflectance near 633 nm missed the measured one by 4 percentage points in the median, but by 19 to 28 in copper, TiN and AuAl₂, and in an earlier test by 38 in VN."}, "notes": ["The spectrum is that of independent particles, without local fields or spin–orbit coupling. The free electrons' damping isn't calculated, but taken as 0.1 eV. The transitions between bands are smeared by 0.1 eV, and their lifetimes, which would smooth peaks and dips, are left out.", "A reflectance is a flat surface's at normal incidence, and the colour is that of its mirror reflection in daylight. They and ε are means over polarisations. The film is free-standing and has that mean ε, and the sunlight is AM1.5G. The sphere is far smaller than the wavelength, and a value for a range is a mean over photon energy. The dip is the lowest clear local minimum from 390 to 750 nm, and its place is only rough.", "The lowest plasmon is taken as the first energy at which ε₁ rises through zero with an ε₂ under 2, or under 5 if that zero is sharp. The strongest peak of energy loss can lie far higher. Over 8 eV ε₁ often grazes zero, so the plasmon can be many eV wide, and another zero could have counted. Its energy hasn't been tested against measurement."], "values": {"unscreened_plasma_energy_of_free_electrons_eV": 3.36, "least_unscreened_plasma_energy_over_polarisations_eV": 2.43, "polarisation_of_plasmon_and_onset": "along a", "lowest_plasmon_eV": 13.66, "interband_onset_eV": null, "reflectance_percent": {"450 nm": 55, "550 nm": 53, "633 nm": 51, "650 nm": 51}, "permittivity_at_633_nm": {"ε1": 4.1, "ε2": 19}, "dip_in_reflectance": {"wavelength_nm": 630, "reflectance_percent": 51}, "interband_ε2": {"0.5 eV": 70, "0.75 eV": 46, "1 eV": 27, "1.25 eV": 23, "1.5 eV": 21, "2 eV": 19, "3 eV": 16, "5 eV": 6.1}, "colour_CIELAB": {"L*": 78, "a*": -1, "b*": -2, "C*": 2}, "sunlight_absorbed_by_an_opaque_piece_percent": 42, "daylight_through_a_10_nm_film_percent": 22, "width_of_hyperbolic_range_eV": 0.0, "absorption_of_a_small_sphere_in_water_um2_per_um3": {"400 to 700 nm": 14, "700 to 1350 nm": 5.6}, "mean_interband_ε2_from_800_to_2500_nm": 34}, "structure": {"cell": {"a": 4.064, "b": 8.462, "c": 5.64}, "sites": [["Y", "4d", 0, 0.2997, 0], ["Ni", "2a", 0, 0, 0.2506], ["Ru", "2a", 0, 0, 0.7257], ["Al", "2b", 0, 0.5, 0.4953]], "relaxed_in": "r²SCAN", "starting_structure": "a calculated one from the Open Quantum Materials Database"}, "ground_state": {"method": "r²SCAN", "program": "dft", "energy_above_hull_meV_per_atom": 0, "magnetic_order": "none"}, "notes_on_the_results": {"notes": ["The free electrons' plasma energy is 3.36 eV (4.5 along a, 2.7 along b and 2.4 along c). The plasmon is given for light polarised along a, where the crystal conducts best. That polarisation's ε₁ first rises through zero at 2.06 eV, but with an ε₂ of 14 that is too damped to count as a plasmon. The lowest zero that is sharp, or has little loss, is the plasmon at 13.66 eV.", "For light polarised along a, the ε₂ of the transitions between bands is already over 1 at 0.3 eV, the lowest energy that is looked at, so no onset is given. A clear window, in which it stays under 1 just above the plasmon, is looked for only where the plasmon lies under 5 eV.", "At 633 nm, by axis, ε is −2.1 + 13i along a, 7.7 + 18i along b and 6.7 + 25i along c. Depending on the polarisation, it reflects 50% along a, 48% along b and 54% along c, a contrast of 6 points.", "The absorption of a small sphere of it in water has no strong, clear peak between 0.5 and 5 eV, but rises to 83 μm² per μm³ by 5 eV. The sphere's plasmon needs ε₁ near −3.5 and a small ε₂.", "From 0.85 eV to 2.06 eV, ε₁ is negative for one polarisation and positive for another, and that is the widest of several such stretches. But to count as hyperbolic it has to be larger in size than ε₂ in both, and no such range is 0.05 eV wide. Within that stretch it comes nearest at 1.08 eV, where ε is −27 + 30i along a, −0.83 + 23i along b and 10 + 25i along c."]}, "run_times": {"this_property": ["r²SCAN single point with independent-particle optics (5 atoms, 648 k-points, 324-point k-mesh for the optics, 80 bands, k·p interpolation between the k-points): 69 s on 4 vCPUs (AMD EPYC)."]}}